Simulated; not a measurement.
{"formula": "C4H8AgNO4S2", "space_group": "P2_1/c", "property": "refractive index and optical absorption", "method": {"name": "r²SCAN+rVV10 by independent particles, moved to HSE06's gap, without excitons, local fields, phonons or spin–orbit coupling", "program": "dft", "known_error": "In our tests on 54 crystals with direct gaps over 1.2 eV, it missed the refractive index measured below the gap by 3% on average, while Abbe numbers were about a quarter too high, and absorption near the edge was often only half the measured."}, "notes": ["Local fields would lower the index and the absorption most for light polarised perpendicular to its chains.", "The onsets share the error of HSE06's gap. In our tests on 80 compounds of Cu or Ag, HSE06 missed the measured gap by 0.35 eV on average, and was usually too narrow.", "The remaining notes are on the crystal's structure and ground state.", "r²SCAN+rVV10 puts Cu's and Ag's filled d levels too high, so such a compound's gap is typically 0.6 to 1.1 eV too narrow, and can close."], "values": {"refractive_index_at_long_wavelengths": 1.81, "electronic_permittivity": 3.27, "refractive_index_at_589_nm": 1.84, "refractive_index_at_589_nm_by_polarisation": {"along b": 1.8, "along a": 1.85, "perpendicular to the ab plane": 1.88}, "birefringence_at_long_wavelengths": 0.072, "birefringence_at_589_nm": 0.078, "abbe_number": 35, "onset_of_direct_absorption_at_1_per_μm_eV": 4.04, "onset_above_band_gap_eV": 0.22, "onset_of_direct_absorption_at_10_per_μm_eV": 5.84, "direct_absorption_at_589_nm_per_μm": 0, "efficiency_of_an_ideal_solar_cell_0.5_μm_thick_by_direct_absorption_percent": 0.1}, "structure": {"cell": {"a": 9.29, "b": 6.563, "c": 14.472, "beta": 114.2}, "sites": [["Ag", "4e", 0.2029, 0.218, 0.3322], ["C", "4e", 0.1517, 0.7314, 0.4134], ["C", "4e", 0.2362, 0.7217, 0.2507], ["C", "4e", 0.3238, 0.6731, 0.4526], ["C", "4e", 0.3407, 0.6293, 0.7251], ["O", "4e", 0.0737, 0.243, 0.466], ["O", "4e", 0.1993, 0.1736, 0.6266], ["O", "4e", 0.3225, 0.1637, 0.5273], ["O", "4e", 0.4315, 0.5014, 0.8064], ["N", "4e", 0.197, 0.1938, 0.5406], ["H", "4e", 0.0762, 0.5985, 0.403], ["H", "4e", 0.1271, 0.6617, 0.9626], ["H", "4e", 0.1679, 0.6302, 0.1841], ["H", "4e", 0.2643, 0.5305, 0.6637], ["H", "4e", 0.3555, 0.5642, 0.5149], ["H", "4e", 0.4014, 0.6945, 0.9765], ["H", "4e", 0.4158, 0.7193, 0.6987], ["H", "4e", 0.4811, 0.0785, 0.6431], ["S", "4e", 0.0983, 0.6448, 0.7915], ["S", "4e", 0.3526, 0.544, 0.3504]], "relaxed_in": "r²SCAN+rVV10", "starting_structure": "a measured one from the Crystallography Open Database"}, "ground_state": {"method": "r²SCAN+rVV10", "program": "dft", "energy_above_hull_meV_per_atom": 403, "magnetic_order": "none"}, "notes_on_the_results": {"notes": ["Every transition is moved up by 1.15 eV, which makes the least direct gap 3.85 eV, as in HSE06. The band gap in HSE06 is 3.82 eV, and without phonons nothing is absorbed between the two.", "The transition across r²SCAN+rVV10's least direct gap, at Γ, is weak: its Kane energy 2|p|²/m is 0.02 eV, as a mean over polarisations. That is summed over the 2 transitions within about 0.03 eV of the lowest. The first transition at that point whose mean Kane energy is 1 eV or more lies 2.48 eV higher.", "Some polarisation reaches 1 per μm at 3.86 eV, and at 4.05 eV all of them do, a spread of 0.19 eV. The first polarisation lies at 40° from a and the last at 32° from c, 74° apart. In between, the strongest absorption falls back to 1.2 per μm, at 4.00 eV.", "Up to 11 eV, the mean ε₂, smoothed by 0.1 eV, has peaks of 0.36 at 4.4 eV, 4.5 at 6.9 eV and 3.5 at 9.2 eV.", "The remaining notes are on the crystal's structure and ground state.", "Its volume ends 6% smaller than in the measured structure from which it began. The calculation leaves out thermal and zero-point expansion."]}, "run_times": {"this_property": ["HSE06 single point with band energies (80 atoms, 12 k-points, bands at 6 k-points): 1.7 min on 32 vCPUs (Intel Xeon).", "r²SCAN+rVV10 single point with independent-particle optics (80 atoms, 24 k-points, 12-point k-mesh for the optics, 362 bands, k·p interpolation between the k-points): 2.5 min on 16 vCPUs (Intel Xeon).", "r²SCAN+rVV10 single point with independent-particle optics (80 atoms, 24 k-points, 1 k-point for the optics, 112 empty bands): 60 s on 16 vCPUs (Intel Xeon).", "Together these used 1.8 vCPU-hours."]}}